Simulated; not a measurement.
{"formula": "MnTi2S6", "space_group": "C2/m", "property": "magnetic ground state among collinear orders", "method": {"name": "r²SCAN+rVV10", "program": "our DFT code", "known_error": "On insulators without a U in our tests, it told rightly whether a magnet has a net moment or is an antiferromagnet in 124 of 135, missed measured ordered moments by 0.4 μB on average, and gave an order to 9 of 22 that really have none. Its competing phases and elements may have used any of our builds. Put on one zero, their energies agreed within 0.13 meV per atom in nine of ten, but about one magnetic run in fifty ended in another state."}, "notes": ["The moments are spins alone, and a site's is that within a sphere whose radius is about 0.4 of its atom's shortest bond.", "A label such as S3 counts that element's sites, in the structure's order."], "caution": "Some of these results are doubtful; see the notes after them.", "values": {"magnetic_order": "antiferromagnetic", "kind_of_order_is_decided_in_this_method": true, "net_moment_μB_per_formula_unit": 0.0, "site_moments_μB": {"Mn": [2.94, -2.94], "S3": [0.06, -0.06]}, "list_of_orders": [{"order": "the ground state's order (spins opposed in none of the Mn–Mn pairs at 3.39 Å, all at 7.11 Å and none at 7.77 Å)", "energy_meV_per_magnetic_atom": -1.5}, {"order": "spins opposed in none of the Mn–Mn pairs at 3.39 Å, none at 7.11 Å and all at 7.77 Å", "energy_meV_per_magnetic_atom": -1.2}, {"order": "spins opposed in none of the Mn–Mn pairs at 3.39 Å, all at 7.11 Å and half at 7.77 Å", "energy_meV_per_magnetic_atom": -1.2}, {"order": "spins opposed in none of the Mn–Mn pairs at 3.39 Å, half at 7.11 Å and all at 7.77 Å", "energy_meV_per_magnetic_atom": -1.1}, {"order": "parallel spins", "energy_meV_per_magnetic_atom": 0}, {"order": "spins opposed in all of the Mn–Mn pairs at 3.39 Å, half at 7.11 Å and half at 7.77 Å", "energy_meV_per_magnetic_atom": 26}]}, "structure": {"cell": {"a": 15.184, "b": 3.392, "c": 7.105, "beta": 107.03}, "sites": [["Mn", "2a", 0, 0, 0], ["Ti", "4i", 0.3335, 0, 0.6687], ["S", "4i", 0.1615, 0, 0.0872], ["S", "4i", 0.1671, 0, 0.5748], ["S", "4i", 0.4999, 0, 0.771]], "relaxed_in": "r²SCAN+rVV10", "starting_structure": "a calculated one from the Alexandria database"}, "ground_state": {"method": "r²SCAN+rVV10", "program": "our DFT code", "energy_above_hull_meV_per_atom": 23}, "repeats": [{"of": "relaxation and ground state", "report": ["VASP relaxed MnTi₂S₆ again in r²SCAN+rVV10, from our DFT code's structure but with its own starting spins, with VASP's own PAW files and energies of the elements. Our DFT code's values are in brackets.", "It has space group C2/m, with a = 15.172 Å (15.184 Å), b = 3.393 Å (3.392 Å), c = 7.103 Å (7.105 Å), β = 106.97° (107.03°), and no atom shifted by more than 0.003 Å within the cell.", "Formation energy: −1.261 eV per atom (−1.254).", "Volume: 19.43 Å³ per atom (19.44).", "Gap: 0.08 eV (0.15).", "Net moment: 3.00 μB per formula unit (0.00).", "Largest site moment: 2.96 μB (2.94).", "Magnetism: undecided, since the lowest states are too close to rank with confidence. One has opposed spins and no net moment, and the results here are for another, which is ferromagnetic, with a net moment of 3.00 μB per formula unit (μ₀M = 0.200 T). The moments within atomic spheres, whose radii are about 0.4 of each atom's shortest bond and so grow with it, are Mn 2.96, S3 −0.06 μB.", "No state is clearly lower than this one, of those found from 12 collinear starts. On the structure relaxed from parallel spins, rougher runs with fewer k-points give the states these energies in meV per Mn, by the share of Mn–Mn pairs that are opposed: none at 3.39 Å, all at 7.10 Å and half at 7.77 Å, −1.3; none at 3.39 Å, all at 7.10 Å and none at 7.77 Å, −1.3; none at 3.39 Å, none at 7.10 Å and all at 7.77 Å, −1.2; none at 3.39 Å, half at 7.10 Å and all at 7.77 Å, −1.2; parallel, 0; all at 3.39 Å, half at 7.10 Å and half at 7.77 Å, +25. With each relaxed and with the full k-points, the best other state lies 1.4 meV per Mn lower. That is within these runs' error, and here parallel spins are shown. The list leaves out further states, from −0.8 up."], "run_times": {"this_calculation": ["VASP, r²SCAN+rVV10 single point, 2 runs (9 atoms, light settings): 5.4 min (36 k-points, spin-polarised) and 9.5 min (192 k-points) on 4 vCPUs (AMD EPYC).", "VASP, r²SCAN+rVV10 single point, 14 runs (spin-polarised): from 4.2 min (9 atoms, 240 k-points, light settings) to 87 min (36 atoms, 60 k-points, light settings) on 16 vCPUs, summing to 6.6 h.", "The learned potential PET-OMat, finite-difference Hessian to precondition DFT's relaxation, 4 runs: from 11 s (9 atoms) to 20 s (36 atoms) on 4 vCPUs (AMD EPYC), summing to 61 s.", "VASP, r²SCAN+rVV10 relaxation, 3 runs (9 atoms, spin-polarised): from 18 min (135 k-points, 4 steps) to 24 min (288 k-points, 3 steps) on 16 vCPUs, summing to 62 min.", "VASP, r²SCAN+rVV10 relaxation (36 atoms, 72 k-points, spin-polarised, 3 steps): 1.9 h on 32 vCPUs (AMD EPYC).", "VASP, r²SCAN+rVV10 single point with band energies (9 atoms, 288 k-points, bands at 242 k-points, spin-polarised): 13 min on 16 vCPUs (AMD EPYC).", "Together these used 187 vCPU-hours."]}}], "notes_on_the_results": {"notes": ["By their coarse meshes of k-points, the list's energies can be several meV off.", "Spins are parallel out to 6.78 Å, and opposed in all of the Mn–Mn pairs at 7.11 Å and in none at 7.78 Å. The spins form alternating (001) layers, 6.8 Å apart.", "This is the lowest state found from 16 collinear starts. The list's distances and energies, per Mn, are from rougher runs with fewer k-points, on the structure relaxed from parallel spins. With the two compared states relaxed and with the full k-points, this state lies 1.5 meV per Mn below parallel spins. The list leaves out further states, from −0.8 up.", "Calculated moments can open a gap as narrow as this crystal's in one that is really a metal, as r²SCAN's do in TaSe₂, though a real gap may also be wider."]}}